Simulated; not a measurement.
{"formula": "CeYbS3", "space_group": "Cmcm", "property": "surface energy and work function", "of": {"face": "(0 0 1)", "terminations": ["CeS, with S at 1.73 Å beneath it as cut", "S, with Yb at 0.62 Å beneath it as cut"]}, "method": {"name": "r²SCAN on a slab", "program": "dft", "known_error": "In our r²SCAN tests on four faces of Fe and Ni, work functions were 0.25 to 1.0 eV too low, and Fe's mean surface energy matched measurement; other magnets' are untested."}, "notes": ["The slab was started in the crystal's magnetic order, and no other was tried at the face.", "Its f electrons can settle in other orbitals than the crystal's, which isn't checked directly. In our tests that moved a metal's surface energy by about 0.1 J/m², and made an oxide's far too high.", "The surface stress is rough: in our test on one face of a metal, it went from 0.8 to 1.9 N/m with the mesh and the thickness.", "The moments are sizes, for each element's outermost atoms, however deep those lie. Each is within a sphere whose radius is about 0.4 of its atom's shortest bond, so a change in that bond at the face changes the value by that alone.", "The cut breaks 12.1 Ce–S (2.94 to 3.25 Å) and 4.0 Yb–S (2.64 Å) bonds per nm², for the two new faces together.", "The slab's two sides differ, so its energy and stress are their means, and any pair of numbers is in the order of the terminations.", "The slab is bare and stoichiometric. A learned potential (PET-OMat) chose its cut and starting positions, from which r²SCAN relaxed it, with its middle held. A reconstruction may have been missed, and no other thickness was tried.", "The values leave out spin–orbit coupling.", "The remaining notes are on the crystal's structure and ground state.", "r²SCAN leaves the 4f electron of trivalent Ce at the Fermi level, which can make an insulator a metal. A partly filled 4f shell has several states in r²SCAN, and a calculation can end in one that is up to 0.1 eV per atom above the lowest. r²SCAN binds trivalent Yb too weakly, by about 0.6 eV for each Yb atom beyond its usual error, and divalent YbCl₂ by 0.4, in our tests against measurement. It also puts Yb's filled 4f levels too high, which narrows the gap of a compound of divalent Yb or closes it.", "r²SCAN can give a metal moments that are too large, or that the real one lacks, and can choose the wrong order."], "caution": "The crystal's structure or ground state is in some doubt; see the notes after the results.", "structure": {"cell": {"a": 3.898, "b": 12.758, "c": 9.374}, "sites": [["Ce", "4c", 0, 0.2516, 0.25], ["Yb", "4a", 0, 0, 0], ["S", "4c", 0, 0.9049, 0.25], ["S", "8f", 0, 0.3565, 0.566]], "relaxed_in": "r²SCAN", "starting_structure": "a calculated one from the Materials Project", "slab": {"atoms": 40, "thickness_A": 18.7, "surface_cell": {"a": 6.67, "b": 7.8, "gamma": 73.0}}}, "values": {"mean_surface_energy_J_per_m2": 0.79, "work_function_eV": [3.95, 5.07], "mean_tensile_surface_stress_averaged_over_directions_N_per_m": -0.8, "outer_atoms_move_out_from_slab_middle_A": [{"Ce": -0.46, "S": 0.24}, {"S": -0.25}], "moment_within_spheres_of_topmost_atoms_μB": [{"Ce": 0.86, "Yb": 0.45}, {"Ce": 0.02, "Yb": 0.6}], "their_moment_within_spheres_in_the_crystal_μB": [{"Ce": 0.7, "Yb": 0.6}, {"Ce": 0.7, "Yb": 0.6}]}, "ground_state": {"method": "r²SCAN", "program": "dft", "energy_above_hull_meV_per_atom": 0, "magnetic_order": "antiferromagnetic"}, "notes_on_the_results": {"notes": ["The remaining notes are on the crystal's structure and ground state.", "With an open 4f shell on Yb, the crystal may really have a gap: in our tests r²SCAN left none in NaYbS₂, to which HSE06 gave 2.2 eV."]}, "run_times": {"this_property": ["The learned potential PET-OMat, first guess at the structure, which DFT may not use (20 atoms): 6 s on 4 vCPUs (AMD EPYC).", "The learned potential PET-OMat, screening and relaxations of candidate slabs, 4 runs: from 5 s (at most 96 atoms) to 4.2 min (at most 96 atoms, 12 faces) on 16 vCPUs, summing to 6.0 min.", "r²SCAN relaxation in a fixed cell, 2 runs (spin-polarised, cell with vacuum, 6 steps): 7.8 min (40 atoms, 30 k-points) and 8.0 min (60 atoms, 15 k-points) on 16 vCPUs (Intel Xeon).", "r²SCAN relaxation in a fixed cell (120 atoms, 8 k-points, spin-polarised, cell with vacuum, 8 steps): 11 min on 32 vCPUs (Intel Xeon).", "r²SCAN single point, 6 runs (spin-polarised): from 2.2 min (20 atoms, 441 k-points) to 19 min (20 atoms, 612 k-points) on 16 vCPUs (Intel Xeon), summing to 52 min.", "r²SCAN relaxation in a fixed cell, with its SCF unconverged, 2 runs (120 atoms, 8 k-points, spin-polarised, cell with vacuum): 4.5 to 5.6 h each on 32 vCPUs (Intel Xeon).", "r²SCAN relaxation in a fixed cell, out of memory (120 atoms, 8 k-points, spin-polarised, cell with vacuum): 6 s on 32 vCPUs (Intel Xeon).", "Together these used 347 vCPU-hours.", "These runs were for 4 cuts of its faces together."]}}